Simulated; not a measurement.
{"what": "The passage of one H₂ molecule from the gas through graphene with a single C vacancy.", "series": ["Gases through graphene with a single C vacancy (the gas changes)", "H₂ through openings in graphene (the opening changes)"], "method": "Plane-wave PAW DFT in VASP 6.6.1, with Gaussian smearing of 0.05 eV, and a correction of the energy for the cell's dipole. Structures, and every value that names no other method, are from r²SCAN+rVV10 on a shifted 2×2 k-mesh, at its own lattice constant. Structures, paths and vibrations are on quicker settings (450 eV, coarser grids and softer datasets), and the values under energies are single points at 500 eV. At each minimum and top the next lower total moment was tried too. So was the next higher, if the free guest and the empty sheet have that much, if moments were opposed, or if the gap for turning a spin was under 1.2 eV. Where a low-lying state had two or more unpaired electrons on separate atoms, one start with those opposed was tried as well. The values of HSE06+D3(BJ), rev-vdW-DF2, RPBE+D3(0) are single points at those structures, from r²SCAN+rVV10's lowest spin state and any of another total within 0.4 eV, and not their own minima or saddles. D3 is added by the library dftd3, with no three-body term. Each value under energies includes the change that r²SCAN+rVV10 gave on a shifted 4×4 k-mesh. The periodic cell is neutral, with one guest, and the sheet free-standing, with no substrate or field. Spin is collinear, with no spin–orbit coupling. Energies are static, with no zero-point or thermal terms, except where they say so.", "search": "The learned potential PET-MAD-S 1.6 proposed the structures. It relaxed the gas from 36 random places and turns within the sheet, each at a fixed height and within 1.9 Å of the defect's middle, and from ten above it. From 0 of the lowest of those in which the gas and the sheet stayed whole, it pulled the gas out to both sides, which gave no whole way through. For its well, r²SCAN+rVV10 also relaxed the gas from just over that middle, in two turns. Minima were relaxed in r²SCAN+rVV10 with every atom free and the cell fixed. No way was tried on which the gas comes out in pieces or changes atoms with the sheet, and reactions weren't searched for, so a lower route or minimum may exist.", "lab_check": "This kind missed four of its five marks against measurements, in r²SCAN+rVV10, one of them only for want of two rates. The barriers out of bilayer silica's cage for Ar, Kr and Xe are 1% under, 11% over and 22% over those that we infer from release temperatures on Ru (Zhong et al., Adv. Funct. Mater. 29, 1806583), so their rise from Ar to Xe is 57% too steep. Ten wells on graphene are 19% deeper in all than values scaled from graphite's, and neon's twice as deep. Three wells' heights are within 4%. Of twelve measured limits on rates through perfect sheets, ten are met, and for two we have no rate. We found no measured barrier for a known vacancy, boundary or hole, so those are unchecked.", "known_errors": "The search can miss a lower path or minimum. Eight random cases were searched again, harder and from another seed: seven gave the same within 2 meV, and one a top 16% higher. In cells 1.8 times as large, three cases on graphene and h-BN had tops and wells within 7%. The other functionals are at the main one's lattice constant, so part of their spread is strain. In graphene and h-BN, RPBE gains about 0.8 eV for each Å by which the sheet's bonds lengthen in all, which can be most of a low barrier, and rev-vdW-DF2 a third of that. On the chalcogenides that turns the relaxations' noise into up to 0.01 eV, or all of helium's well. ", "definitions": "Energies count from the free, relaxed gas and the empty sheet, unless they say otherwise. The path runs from above the sheet to below it. A height is that of the gas's centre of mass over the sheet's middle plane, as that lies about the opening. A well is a minimum in which the gas is whole, and none of its atoms lies within 1.2 times their covalent radii's sum of one of the sheet's. A minimum that fails that test counts as bonded, but for a noble gas's. The energy that is simply called the well's is that of the lowest before the path's first hump, or where the faces are alike, of any deeper one after its last, whose mirror image would come first. One within the opening is any between the first and last humps, and can lie outside the sheet. The contacts are the shortest, and the tightest for the atoms' covalent radii, and needn't be whole shells. An element's widening is the mean move, away from the gas and within the sheet's plane, of its atom that is nearest to the gas and any up to 0.3 Å further. A tilt is the angle of the molecule's axis from the upward normal.", "empty_sheet": {"cell": "C71", "lattice_constant_A": 2.456, "faces_are_alike": true, "widest_straight_channel_radius_to_the_nuclei_A": 1.4, "buckling_A": 0.0, "cell_moment_muB": {"r²SCAN+rVV10": 2.0, "HSE06+D3(BJ)": 2.0, "rev-vdW-DF2": 1.85, "RPBE+D3(0)": 1.96}, "about": "It was relaxed from the lowest form that an earlier search, in our DFT code, had found from starts near the plain cut. One whose atoms have hopped to other sites could be lower.", "largest_move_as_the_opening_relaxed_A": 0.2}, "free_gas": {"bonds_A": ["H–H 0.742"], "moment_muB": 0}, "outcome": "There is no barrier to give, as the learned potential found no way on which the gas came through whole and left the sheet's atoms in their places. DFT didn't test that. The search met a minimum in which the gas has broken, 3.24 eV under the free gas in r²SCAN+rVV10, which includes any change in the sheet's own form. The barrier to that wasn't calculated.", "energies": {"well_over_the_free_gas_eV": {"r²SCAN+rVV10": -0.05, "HSE06+D3(BJ)": -0.061, "rev-vdW-DF2": -0.055, "RPBE+D3(0)": -0.064}, "bonded_minimum_over_the_free_gas_eV": {"r²SCAN+rVV10": -3.24, "HSE06+D3(BJ)": -3.47, "rev-vdW-DF2": -2.92, "RPBE+D3(0)": -2.92}}, "agreement": {"well_over_the_free_gas": "The 4 functionals span 0.014 eV (28% of r²SCAN+rVV10's value), and agree on the sign."}, "well": {"height_A": 3.05, "from_the_axis_A": 0.14, "tilt_degrees": 14, "own_bonds_A": ["H–H 0.744"], "closest_contacts_A": ["H to C 3.00", "H to C 3.01", "H to C 3.08"], "bader_charge_e": 0.0, "largest_move_of_a_sheet_atom_A": 0.01, "cell_moment_muB": {"r²SCAN+rVV10": 2.0, "HSE06+D3(BJ)": 2.0, "rev-vdW-DF2": 1.86, "RPBE+D3(0)": 1.96}}, "bonded_minimum": {"height_A": 0.0, "from_the_axis_A": 0.27, "tilt_degrees": 27, "own_bonds_A": ["H–H 1.916"], "closest_contacts_A": ["H to C 1.08", "H to C 1.08"], "bader_charge_e": 0.2, "largest_move_of_a_sheet_atom_A": 0.56, "cell_moment_muB": {"r²SCAN+rVV10": 2.0, "HSE06+D3(BJ)": 2.0, "rev-vdW-DF2": 2.0, "RPBE+D3(0)": 2.0}}, "structures": {"about": "Cartesian positions in Å, from r²SCAN+rVV10, of the guest and then of 24 of the sheet's atoms about its way.", "cell": [[14.737, 0.0, 0.0], [-7.368, 12.762, 0.0], [0.0, 0.0, 14.0]], "empty": ["C 1.19 -0.51 0.00", "C -1.14 1.99 0.00", "C 0.15 1.28 0.00", "C -1.18 3.46 0.00", "C 1.15 -1.98 0.00", "C 2.40 -2.75 0.00", "C 2.46 0.05 0.00", "C 3.68 -0.68 0.00", "C 1.28 2.10 0.00", "C 2.53 1.46 0.00", "C 0.02 4.22 0.00", "C 1.25 3.53 0.00", "C 3.66 -2.09 0.00", "C 3.73 2.15 0.00", "C -3.73 -0.74 0.00", "C -3.72 -2.15 0.00", "C -2.50 -2.86 0.00", "C -2.50 -0.04 0.00", "C -1.37 -0.79 0.00", "C -3.65 2.10 0.00", "C -2.43 1.38 0.00", "C 0.00 -4.21 0.00", "C -1.28 -2.15 0.00", "C -0.02 -2.80 0.00"], "well": ["H -0.07 -0.21 3.41", "H -0.07 -0.03 2.68", "C 1.19 -0.51 -0.01", "C -1.14 1.99 0.00", "C 0.15 1.28 0.00", "C -1.18 3.46 0.00", "C 1.15 -1.98 0.00", "C 2.41 -2.75 0.00", "C 2.46 0.05 0.00", "C 3.68 -0.68 0.00", "C 1.28 2.10 0.00", "C 2.53 1.46 0.00", "C 0.02 4.22 0.00", "C 1.25 3.53 0.00", "C 3.66 -2.09 0.00", "C 3.73 2.15 0.00", "C -3.73 -0.74 0.00", "C -3.73 -2.15 0.00", "C -2.50 -2.86 0.00", "C -2.50 -0.04 0.00", "C -1.37 -0.79 0.00", "C -3.65 2.10 0.00", "C -2.43 1.38 0.00", "C 0.00 -4.21 0.00", "C -1.28 -2.15 0.00", "C -0.02 -2.80 0.00"], "bonded_minimum": ["H 0.43 -0.27 -0.85", "H -0.44 -0.27 0.86", "C 1.32 -0.77 -0.48", "C -1.24 2.14 0.15", "C 0.00 1.56 0.00", "C -1.23 3.56 0.10", "C 1.24 -2.13 -0.18", "C 2.47 -2.84 -0.07", "C 2.48 -0.02 -0.33", "C 3.70 -0.72 -0.16", "C 1.24 2.14 -0.15", "C 2.47 1.41 -0.27", "C 0.00 4.26 0.00", "C 1.23 3.56 -0.10", "C 3.69 -2.13 -0.10", "C 3.68 2.12 -0.20", "C -3.70 -0.72 0.17", "C -3.69 -2.13 0.10", "C -2.47 -2.84 0.07", "C -2.48 -0.02 0.33", "C -1.32 -0.77 0.49", "C -3.68 2.12 0.20", "C -2.47 1.41 0.27", "C 0.00 -4.24 0.00", "C -1.24 -2.13 0.18", "C 0.00 -2.83 0.00"]}, "run_times": ["r²SCAN+rVV10 relaxations of the perfect sheet's unit in VASP, at eight lattice constants (2 atoms): 292 s on 8 vCPUs (AMD EPYC).", "r²SCAN+rVV10 relaxation in VASP, with any trials of other spin states, 5 runs (71 to 73 atoms): 4,419 to 10,787 s each on 16 vCPUs (AMD EPYC, Intel Xeon).", "r²SCAN+rVV10 relaxation in VASP, with any trials of other spin states (2 atoms): 126 s on 8 vCPUs (AMD EPYC).", "a search for resting places and paths, by the learned potential PET-MAD-S 1.6 (73 atoms): 227 s on 8 vCPUs (AMD EPYC).", "single points in VASP, with any trials of other spin states, by r²SCAN+rVV10, rev-vdW-DF2, RPBE+D3(0), 3 runs (71 to 73 atoms): 7,493 to 10,830 s each on 16 vCPUs (AMD EPYC, Intel Xeon).", "single points in VASP, with any trials of other spin states, by r²SCAN+rVV10, HSE06+D3(BJ), 3 runs (71 to 73 atoms): 5,513 to 6,870 s each on 32 vCPUs (AMD EPYC, Intel Xeon).", "the guest's vibrations by finite differences, in r²SCAN+rVV10, in VASP (2 atoms): 444 s on 8 vCPUs (Intel Xeon).", "single points in VASP, with any trials of other spin states, by r²SCAN+rVV10, rev-vdW-DF2, RPBE+D3(0) (2 atoms): 145 s on 8 vCPUs (Intel Xeon).", "single points in VASP, with any trials of other spin states, by r²SCAN+rVV10, HSE06+D3(BJ) (2 atoms): 103 s on 8 vCPUs (Intel Xeon).", "single points in VASP, with any trials of other spin states, by r²SCAN+rVV10 (2 atoms): 59 s on 8 vCPUs (Intel Xeon)."]}